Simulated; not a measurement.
{"material": "amorphous Ta₅₈Pb₃₁Al₁₁ oxide", "nominal_atomic_percent": {"Al": 3.76, "O": 65.81, "Pb": 10.6, "Ta": 19.83}, "how_its_cells_were_made": "The learned potential PET-MAD-S 1.6 cooled 6 melts of about 102 atoms (starting temperature 4300 to 4500 K) at 95 to 99 K/ps, with its pressure corrected to DFT's, to 45% of their starting temperature, and then to 300 K in a few ps. VASP, in r²SCAN+rVV10 without spin, then relaxed each glass's atoms and volume at 0 K. Springs kept the hot anions from pairing. So fast a quench leaves more disorder than a real glass has, and the composition may really crystallise or unmix.", "cell": "Number 1 of 6. One cell's values scatter about the glass's.", "atoms_in_the_cell": {"Al": 4, "O": 67, "Pb": 11, "Ta": 20}, "structure": {"method": "A learned potential's quench, last relaxed in r²SCAN+rVV10 by our DFT code.", "cubic_cell_side_angstrom": 11.706, "positions_angstrom": {"Al": [[7.48, 7.79, 10.56], [0.8, 0.74, 6.06], [7.18, 9.54, 0.92], [0.85, 4.79, 3.59]], "O": [[9.35, 5.53, 0.76], [10.98, 5.5, 3.77], [8.63, 8.1, 7.29], [5.18, 7.68, 6.8], [5.99, 1.26, 6.57], [8.3, 10.69, 1.63], [11.06, 9.04, 8.99], [10.72, 9.39, 2.15], [11.42, 6.02, 10.9], [5.6, 4.43, 5.86], [3.65, 3.83, 1.94], [3.96, 9.42, 8.56], [7.76, 1.37, 10.28], [11.27, 7.58, 6.41], [1.75, 5.78, 2.48], [1.13, 1.08, 4.38], [7.25, 9.71, 10.83], [1.26, 10.74, 6.41], [3.7, 3.38, 7.33], [4.06, 2.53, 10.03], [9.94, 0.22, 3.47], [3.19, 11.13, 0.69], [2.93, 8.58, 5.79], [2.14, 1.92, 0.64], [9.54, 1.49, 0.88], [9.23, 7.63, 10.14], [9.6, 3.68, 10.37], [7.07, 5.47, 7.98], [4.77, 11.43, 10.4], [4.13, 5.66, 4.0], [1.71, 1.6, 7.24], [10.79, 0.96, 6.17], [5.4, 0.66, 3.49], [5.75, 10.05, 1.74], [8.73, 11.15, 7.01], [10.44, 10.74, 11.45], [7.77, 5.65, 2.87], [10.15, 5.85, 8.55], [3.96, 2.79, 4.57], [6.57, 10.72, 8.36], [7.46, 7.77, 0.75], [7.2, 6.68, 5.38], [6.22, 3.51, 3.29], [1.57, 8.24, 7.77], [4.9, 1.41, 1.08], [3.01, 5.68, 0.07], [7.81, 11.44, 4.79], [10.78, 9.85, 5.36], [8.4, 3.98, 5.04], [3.13, 1.12, 2.87], [5.51, 10.28, 5.74], [1.82, 4.39, 4.97], [1.43, 3.7, 9.38], [0.37, 0.13, 1.82], [4.94, 8.53, 11.05], [3.44, 10.21, 3.4], [3.16, 5.96, 6.76], [7.51, 5.93, 10.73], [0.52, 3.26, 2.67], [3.56, 6.86, 9.35], [6.56, 8.04, 9.04], [3.51, 7.68, 1.56], [7.35, 3.7, 0.64], [5.46, 5.8, 1.33], [2.25, 0.85, 9.81], [1.92, 8.56, 10.96], [0.85, 8.3, 4.15]], "Pb": [[7.69, 0.94, 2.9], [9.65, 4.02, 2.88], [1.68, 9.2, 2.2], [4.83, 8.48, 4.49], [8.85, 11.07, 9.57], [3.86, 0.51, 5.37], [10.24, 7.66, 4.02], [1.18, 4.28, 11.62], [6.02, 3.31, 7.94], [11.15, 8.45, 11.39], [1.55, 10.24, 9.12]], "Ta": [[10.28, 7.63, 8.03], [2.54, 2.48, 8.7], [1.0, 8.92, 5.93], [6.93, 7.11, 7.31], [10.24, 11.08, 1.58], [5.43, 9.88, 9.66], [6.97, 4.93, 4.57], [1.31, 1.54, 2.55], [6.81, 11.33, 6.52], [3.6, 5.81, 2.13], [3.52, 1.13, 11.28], [3.56, 4.47, 5.63], [7.29, 5.7, 0.97], [9.77, 11.38, 5.34], [3.38, 7.48, 11.18], [4.69, 2.56, 2.81], [9.67, 5.63, 10.51], [3.39, 7.62, 7.61], [4.38, 11.24, 2.14], [8.54, 2.53, 11.43]]}}, "density": {"method": "The volume that VASP's r²SCAN+rVV10 gave after the learned potential's quench.", "known_error": "It was 4% from the measured density (root mean square) in 45 oxide glasses and dense films.", "g_per_cm3": 7.33}, "thermal_conductivity": {"method": "Calculated by the harmonic theory of Allen and Feldman, in r²SCAN+rVV10 without spin, by our plane-wave PAW DFT code. That relaxed the cell's atoms again at its volume, to 0.003 eV/Å, and found its force constants by perturbation theory, at 500 eV and Γ. They were interpolated to 4×4×4 wavevectors, with the long-ranged forces of the Born charges. A mode's diffusivity sums its couplings to the others by the heat flux, and we gave that sum's delta function a Gaussian's standard deviation of 0.97 meV, which is four spacings of the lower half of the modes. The modes have Bose–Einstein statistics, and the structure is frozen at every temperature. Anharmonicity, the long free paths of sound waves, any electrons' heat and a film's interfaces are left out.", "known_error": "It usually reads low, and it failed its check on films. For about 55 bulk oxide glasses at room temperature, it gave a median 0.8 of the measured value, and 0.65 to 1.1 for eight in ten. About a quarter of those were measured as diffusivities, which we multiplied by our own heat capacities. For 19 oxide and nitride films the median was 0.8 too, but that range was 0.5 to 1.6, and it predicted the changes between one laboratory's films no better than assuming none. In–Zn and In–Ga–Zn oxides read 0.45 to 0.75, and no oxide of Hf or Zr could be checked. Other temperatures are nearly unchecked, and the cold values can be much lower still, as Si₃N₄'s was at 100 K.", "at_300_k_w_per_m_k": 0.534, "along_x_y_and_z_at_300_k_w_per_m_k": [0.518, 0.511, 0.573], "by_temperature_w_per_m_k": {"100 K": 0.282, "150 K": 0.376, "200 K": 0.445, "250 K": 0.496, "300 K": 0.534, "400 K": 0.583, "500 K": 0.611, "600 K": 0.628}}, "dielectric_response": {"method": "Perturbation theory in r²SCAN+rVV10 by our DFT code, on a shifted 2×2×2 mesh, with the ions' part from the harmonic modes at Γ. One soft mode can dominate that part in a cell.", "known_error": "These weren't themselves checked against measurements. In 356 oxide cells both constants were a median 2% above those of a method in VASP, whose static constant erred by about 25% against measured oxides. That one was 1.6 to 1.8 times too high for five of nine films with much La or Zr, and only 0.4 to 0.6 of the four highest measured constants, those of Nb₂O₅, SrTa₂O₆, LaLuO₃ and a bismuth borate.", "electronic_dielectric_constant": 4.07, "static_dielectric_constant": 19.4, "mean_born_charges_e": {"Al": 3.18, "O": -2.42, "Pb": 3.23, "Ta": 5.69}}, "run_times": ["r²SCAN+rVV10 relaxation, perturbation theory with a field and Allen–Feldman sums in our DFT code (102 atoms): 800 s on 16 vCPUs (AMD EPYC)."]}